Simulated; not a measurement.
{"formula": "Ba2SrSb2", "space_group": "P4/mbm", "property": "electric field gradients and quadrupole couplings", "method": {"name": "r²SCAN+rVV10", "program": "dft", "known_error": "In our tests on 74 crystals, 83 quadrupole couplings of various elements lay typically 10% from the measured ones, and within 25% four times in five, though small ones can be far off."}, "notes": ["The gradients are for atoms at rest. Vzz is the tensor's principal value of largest size. A coupling is the size of eQVzz/h, for the isotope's tabulated quadrupole moment Q (Stone, IAEA, INDC(NDS)-0833, 2021).", "Spin–orbit coupling is left out, which can move the gradients at and beside Sb. In our tests it moved some heavy elements' by next to nothing, and Bi's in Bi₂Se₃ by over half."], "caution": "Some of these results are doubtful; see the notes after them.", "values": {"sites": {"Ba": {"Vzz_1e21_V_per_m2": -11.3, "asymmetry": 0.07, "isotope": "137Ba", "quadrupole_coupling_size_MHz": 64.6, "highest_NQR_line_MHz": 32.3}, "Sr": {"Vzz_1e21_V_per_m2": 15.2, "asymmetry": 0.0, "isotope": "87Sr", "quadrupole_coupling_size_MHz": 112, "highest_NQR_line_MHz": 18.7}, "Sb": {"Vzz_1e21_V_per_m2": -10.6, "asymmetry": 0.16, "Vzz_axis": "at right angles to c", "isotope": "121Sb", "quadrupole_coupling_size_MHz": 139, "highest_NQR_line_MHz": 41.3}}}, "structure": {"cell": {"a": 9.257, "c": 4.649}, "sites": [["Ba", "4g", 0.1319, 0.6319, 0], ["Sr", "2b", 0, 0, 0.5], ["Sb", "4h", 0.3282, 0.8282, 0.5]], "relaxed_in": "r²SCAN+rVV10", "starting_structure": "a calculated one from the Alexandria database"}, "ground_state": {"method": "r²SCAN+rVV10", "program": "dft", "energy_above_hull_meV_per_atom": 98, "magnetic_order": "none"}, "notes_on_the_results": {"notes": ["By Löwdin's projections, Sb's p orbital along the axis of Vzz holds 1.34 electrons, and the two across it 1.29 each on average. These counts move charge from anions to cations, so they compare only between sites with like neighbours, and to about 0.03 electron. In our tests an imbalance of under 0.2 electron followed the gradient poorly.", "At Ba and Sr, a coarser mesh of k-points may change the gradient by up to a quarter, or by 0.04 × 10²¹ V/m² where it is small.", "The remaining notes are on the crystal's structure and ground state.", "Another structure of this formula, one from Alexandria in space group P2_1/c, lies 48 meV per atom below the crystal.", "The ground state's bands, in r²SCAN+rVV10, touch or overlap only slightly, and that functional can close a real gap."]}, "run_times": {"this_property": ["r²SCAN+rVV10 single point with electric field gradients, 2 runs (10 atoms): 14 s (450 k-points) and 54 s (1,000 k-points) on 16 vCPUs (Intel Xeon).", "r²SCAN+rVV10 single point (10 atoms, 216 k-points): 37 s on 4 vCPUs (Intel Xeon).", "Together these used 21 vCPU-minutes."]}}